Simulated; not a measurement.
{"formula": "NiPd2As2", "space_group": "Ibam", "property": "relaxed structure and formation energy", "method": {"name": "r²SCAN", "program": "dft", "known_error": "On compounds other than oxides and halides in our tests, it missed measured formation enthalpies by 0.06 eV per atom and volumes by 1.6% on average. Its competing phases and elements may have used any of our builds. Put on one zero, their energies agreed within 0.13 meV per atom in nine of ten, but about one magnetic run in fifty ended in another state."}, "notes": ["A learned potential took the relaxation's first steps, and DFT finished it. No distortion of lower symmetry was looked for, except any that an order of spins or orbitals brings, so the crystal may be unstable against one.", "The hull is built from a list of measured and predicted phases of these elements, in the same method. Most of those were relaxed by a learned potential and then loosely by DFT, which in a few left the potential's cell as it was.", "In our tests the cohesive energies of 22 transition metals missed by 0.4 eV per atom on average, and a compound carries its elements' errors in proportion.", "The states at the Fermi level are averaged over about 0.1 eV.", "Our list of phases has no other structure of this formula, so none was compared."], "structure": {"cell": {"a": 6.042, "b": 10.403, "c": 4.884}, "sites": [["Ni", "4a", 0, 0, 0.25], ["Pd", "8j", 0.1343, 0.3879, 0], ["As", "8j", 0.2231, 0.1432, 0]], "relaxed_in": "r²SCAN", "before_relaxation": {"source": "a guess, made by putting other elements into another crystal's structure, and relaxing or resizing it with learned potentials", "space_group": "Ibam", "cell": {"a": 6.014, "b": 10.495, "c": 4.859}, "sites": [["Ni", "4a", 0, 0, 0.25], ["Pd", "8j", 0.1312, 0.3868, 0], ["As", "8j", 0.2213, 0.1448, 0]]}}, "values": {"formation_energy_eV_per_atom": -0.381, "energy_above_hull_meV_per_atom": 0, "cohesive_energy_eV_per_atom": 4.1, "band_gap_eV": 0.0, "states_at_fermi_level_per_eV_per_atom": 0.39, "unenhanced_sommerfeld_coefficient_mJ_per_K2_per_mol_of_atoms": 0.92, "density_g_per_cm3": 9.12, "volume_Å3_per_atom": 15.35, "magnetic_order": "none", "dimensions_of_bonding": 3, "is_polar": false, "nearest_neighbours_Å": {"Ni–As": 2.35, "Pd–As": 2.51}, "neighbours": {"Ni": "4 As at 2.35 Å, 2 Ni at 2.44 Å and 4 Pd at 2.78 Å [NiAs₄ tetrahedron, angles 101 to 117°]", "Pd": "5 As at 2.51 to 2.79 Å, 2 Ni at 2.78 Å and 3 Pd (1 at 2.84 and 2 at 2.93 Å)", "As": "2 Ni at 2.35 Å and 5 Pd at 2.51 to 2.79 Å"}, "lowest_mixture_of_other_formulas": [{"formula": "Pd7As3", "space_group": "R-3", "share_of_atoms": 0.496, "formation_energy_eV_per_atom": -0.376, "structure_is_by_analogy": true}, {"formula": "Ni11As8", "space_group": "P4_12_12", "share_of_atoms": 0.345, "formation_energy_eV_per_atom": -0.309, "structure_is_from": "the Materials Project"}, {"formula": "PdAs2", "space_group": "Pa-3", "share_of_atoms": 0.159, "formation_energy_eV_per_atom": -0.345, "structure_is_from": "the Materials Project"}], "energy_above_that_mixture_meV_per_atom": -33}, "notes_on_the_results": {"notes": ["Through its 4 As, Ni shares edges with 2 Ni and 4 Pd, and corners with 12 Pd. Through its 5 As, Pd shares edges with 2 Ni and 7 Pd, and corners with 6 Ni and 6 Pd (Pd–As–Pd 109 to 174°).", "The formation energy is relative to ferromagnetic fcc Ni, fcc Pd (ferromagnetic in r²SCAN, unlike the real metal; the moments lower that metal by about 10 meV per Pd atom) and black As (not its usual form).", "The relaxed crystal is itself among the listed phases, one built by analogy with a form of NiPd₂Sb₂.", "No lower state came from starting with parallel or opposed spins."]}, "run_times": {"relaxation_and_ground_state": ["The learned potential PET-OMat, first guess at the structure, which DFT may not use (10 atoms): 11 s on 4 vCPUs (Intel Xeon).", "r²SCAN single point, 8 runs (10 atoms): from 11 s (240 k-points, light settings) to 42 s (600 k-points) on 4 vCPUs (AMD EPYC), summing to 3.0 min.", "r²SCAN single point, 4 runs (20 atoms, spin-polarised, light settings): from 14 s to 35 s (both of those: 128 k-points) on 16 vCPUs (AMD EPYC), summing to 87 s.", "r²SCAN relaxation, 2 runs (10 atoms): 11 s (240 k-points, 5 steps) and 17 s (600 k-points, 4 steps) on 16 vCPUs (AMD EPYC).", "r²SCAN single point with band energies (10 atoms, 300 k-points, bands at 270 k-points): 16 s on 16 vCPUs (AMD EPYC).", "Together these used 48 vCPU-minutes."]}}